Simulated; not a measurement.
{"formula": "NaNdSiS4", "space_group": "P2_1/m", "property": "band gap", "method": {"name": "HSE06, without phonons or spin–orbit coupling", "program": "our DFT code", "known_error": "In our tests on six semiconductors with 4f electrons in the core, HSE06's gap was narrower than the measured one, mostly an edge of absorption, by 0.35 eV on average and by up to 0.6."}, "notes": ["HSE06's band edges were sought on its k-mesh, at points where the ground state's bands lie at or near their edges, and where its own levels pointed to a narrower gap. So a place that symmetry doesn't fix is usually taken from those bands, and is only rough.", "Real 4f levels can lie within the gap, and absorb light below it.", "Coordinates of k are in the reciprocal axes of the conventional cell.", "The remaining notes are on the crystal's structure and ground state.", "Nd is calculated as trivalent, with its 4f electrons held in the core, so their moment and levels are left out. Its PAW file is pslibrary's, regenerated with an added f projector that was set by agreement with VASP."], "structure": {"cell": {"a": 6.507, "b": 6.563, "c": 7.97, "beta": 105.7}, "sites": [["Na", "2e", 0.241, 0.25, 0.437], ["Nd", "2e", 0.2734, 0.25, 0.9448], ["Si", "2e", 0.7291, 0.25, 0.8037], ["S", "2e", 0.8997, 0.25, 0.0727], ["S", "2e", 0.9301, 0.25, 0.6392], ["S", "4f", 0.4863, 0.0002, 0.2417]], "relaxed_in": "r²SCAN", "starting_structure": "a calculated one from the Alexandria database"}, "values": {"band_gap_eV": 3.29, "gap_type": "indirect", "valence_top_at": "Γ", "conduction_bottom_at": "zone-boundary point k = (0.5, 0, 0)", "least_direct_gap_eV": 3.5, "least_direct_gap_at": "near k = (0.49, 0, −0.26)"}, "ground_state": {"method": "r²SCAN", "program": "our DFT code", "energy_above_hull_meV_per_atom": 0, "band_gap_eV": 2.73, "magnetic_order_without_4f_moments": "none"}, "run_times": {"this_property": ["Our DFT code, HSE06 single point with band energies (14 atoms, 30 k-points, bands at 6 k-points): 3.8 min on 16 vCPUs (Intel Xeon)."]}}